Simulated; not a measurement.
{"formula": "CrRh2Pd", "space_group": "P4/mmm", "property": "electric field gradients and quadrupole couplings", "method": {"name": "r²SCAN", "program": "our DFT code", "known_error": "In our tests on 74 crystals, none a known magnet or with a U, 83 quadrupole couplings lay typically 10% from the measured ones, but small ones can be far off, and in four salts with nearly degenerate d orbitals Fe's Mössbauer splittings were mostly 1.6 to 3 times too large."}, "notes": ["The gradients are for atoms at rest. Vzz is the tensor's principal value of largest size. A coupling is the size of eQVzz/h, for the isotope's tabulated quadrupole moment Q (Stone, IAEA, INDC(NDS)-0833, 2021).", "The gradient at Pd is what is left of large parts that cancel. In our repeats of gradients over 0.3 × 10²¹ V/m² that passed our other checks, our DFT code's and VASP's sizes differed by over a quarter at 3 of 36 sites of Pd and 12 of 55 of Pt.", "The gradients are those of the magnetic state, whose order, uneven filling of the orbitals or slight distortion can give a site a gradient or an asymmetry that the structure's symmetry forbids. Where it makes a site's atoms differ, the largest is given. An NQR line leaves out the hyperfine field of that order, which would split it.", "The remaining notes are on the crystal's structure and ground state.", "r²SCAN puts the magnetic metals Cr, Fe and Co too low in energy beside many of their compounds, so one that has been made can seem unstable, most of all where that element is among its competing phases.", "r²SCAN can give a metal moments that are too large, or that the real one lacks, and can choose the wrong order."], "caution": "Some of these results are doubtful; see the notes after them.", "values": {"sites": {"Cr": {"Vzz_1e21_V_per_m2": -1.3, "asymmetry": 0.0, "Vzz_axis": "along c", "isotope": "53Cr", "quadrupole_coupling_size_MHz": 4.72, "highest_NQR_line_MHz": 2.36}, "Rh": {"Vzz_1e21_V_per_m2": 1.18, "asymmetry": 0.0}, "Pd": {"Vzz_1e21_V_per_m2": 0.76, "asymmetry": 0.0, "isotope": "105Pd", "quadrupole_coupling_size_MHz": 12.2, "highest_NQR_line_MHz": 3.65}}}, "structure": {"cell": {"a": 2.695, "c": 7.618}, "sites": [["Cr", "1a", 0, 0, 0], ["Rh", "2h", 0.5, 0.5, 0.2344], ["Pd", "1b", 0, 0, 0.5]], "relaxed_in": "r²SCAN", "starting_structure": "a calculated one from the Alexandria database"}, "ground_state": {"method": "r²SCAN", "program": "our DFT code", "energy_above_hull_meV_per_atom": 64, "magnetic_order": "antiferromagnetic"}, "notes_on_the_results": {"notes": ["By Löwdin's projections, Cr's d orbitals hold 4.91 electrons, and dxy + dx²−y² − (dxz + dyz)/2 − dz² is +0.02, with z along the axis of Vzz. These counts move charge from anions to cations, so they compare only between sites with like neighbours, and to about 0.03 electron. A positive imbalance makes Vzz more positive, but uneven p orbitals, which aren't counted, often outweigh it.", "At Rh and Pd, a coarser mesh of k-points may change the gradient by up to a quarter, or by 0.04 × 10²¹ V/m² where it is small."]}, "run_times": {"this_property": ["Our DFT code, r²SCAN single point with electric field gradients, 2 runs (8 atoms, spin-polarised): 23 s (1,690 k-points) and 39 s (3,584 k-points) on 16 vCPUs (AMD EPYC).", "Our DFT code, r²SCAN single point (8 atoms, 2,304 k-points, spin-polarised): 36 s on 16 vCPUs (AMD EPYC).", "Together these used 26 vCPU-minutes."]}}